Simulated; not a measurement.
{"formula": "(C4H4N2)(C6H2O2F4)", "space_group": "P-1", "property": "effective masses", "method": {"name": "r²SCAN+rVV10 without spin–orbit coupling or phonons, as the bare bands' conductivity masses, averaged over each edge's carriers at 300 K", "program": "The DFT code and BoltzTraP2 26.3.1"}, "notes": ["A carrier's mass is the harmonic mean over directions.", "The distance to the next band is the least at one k-point, among the states within 0.1 eV of the edge.", "Values are capped at 50 mₑ. A heavier mass is only rough, and the interpolation's noise can make it far too light.", "Coordinates of k are in the reciprocal axes of the conventional cell."], "caution": "The crystal's structure or ground state is in some doubt; see the notes after the results.", "structure": {"cell": {"a": 3.506, "b": 7.533, "c": 9.324, "alpha": 87.4, "beta": 85.11, "gamma": 77.41}, "sites": [["C", "2i", 0.025, 0.3402, 0.4325], ["C", "2i", 0.1061, 0.6428, 0.4236], ["C", "2i", 0.1381, 0.4822, 0.3505], ["C", "2i", 0.3252, 0.1606, 0.943], ["C", "2i", 0.4003, 0.0024, 0.8649], ["H", "2i", 0.1835, 0.2908, 0.8971], ["H", "2i", 0.3174, 0.3475, 0.1716], ["H", "2i", 0.3209, 0.0041, 0.7552], ["O", "2i", 0.2736, 0.4738, 0.2116], ["N", "2i", 0.4253, 0.1572, 0.0782], ["F", "2i", 0.0368, 0.1816, 0.3696], ["F", "2i", 0.213, 0.7857, 0.3526]], "relaxed_in": "r²SCAN+rVV10", "starting_structure": "a measured one from the Crystallography Open Database"}, "values": {"electron_mass_mₑ": 8.0, "electron_masses_by_direction_mₑ": {"along a": 2.8, "at 5° from [1−1−1]": "over 50", "at 14° from [01−1]": "over 50"}, "electron_density_of_states_mass_mₑ": 10, "effective_density_of_conduction_states_at_300_K_per_cm3": 8.3e+20, "conduction_bottom_at": "zone-boundary point k = (0.5, 0.5, 0)", "distance_to_the_next_conduction_band_eV": 1.03, "hole_mass_mₑ": 9.8, "hole_masses_by_direction_mₑ": {"along a": 3.3, "at 19° from [1−1−1]": "over 50", "at 19° from the normal to the ac plane": "over 50"}, "hole_density_of_states_mass_mₑ": 12, "effective_density_of_valence_states_at_300_K_per_cm3": 1e+21, "valence_top_at": "Γ", "distance_to_the_next_valence_band_eV": 0.91}, "ground_state": {"method": "r²SCAN+rVV10", "program": "dft", "energy_above_hull_meV_per_atom": 352, "magnetic_order": "none"}, "notes_on_the_results": {"notes": ["Electrons, whose edge lies at the zone-boundary point k = (0.5, 0.5, 0): 2.75 mₑ along a, 160 at 5° from [1−1−1] and 290 at 14° from [01−1], with a harmonic mean of 8.04. Their density-of-states mass, with all bands and valleys, is 10.3 mₑ. At the edge's own wavevector, the next band lies 1.04 eV higher. Among the states within 0.1 eV of the edge, that vertical distance falls to about 1.03 eV.", "Holes, whose edge lies at Γ: 3.31 mₑ along a, 500 at 19° from [1−1−1] and 1300 at 19° from the normal to the ac plane, with a harmonic mean of 9.83. Their density-of-states mass, with all bands and valleys, is 11.9 mₑ. At the edge's own wavevector, the next band lies 1.06 eV lower. Among the states within 0.1 eV of the edge, that vertical distance falls to about 0.91 eV.", "The remaining notes are on the crystal's structure and ground state.", "Its volume ends 8% smaller than in the measured structure from which it began. The calculation leaves out thermal and zero-point expansion.", "In our tests on crystals of molecules, so narrow a gap in r²SCAN+rVV10 was typically 25 to 40% narrower than HSE06's, which may itself be too narrow."], "on_the_method": {"known_error": "We have no test on crystals of molecules or on bands as narrow as its electrons' and holes', whose masses depend strongly on the functional, and whose real carriers often hop as small polarons."}}, "run_times": {"this_property": ["r²SCAN+rVV10 single point with band energies, 5 runs (24 atoms, 48 k-points): from 5 s (bands at 1 k-point) to 31 s (bands at 320 k-points) on 16 vCPUs, summing to 86 s.", "BoltzTraP2, band interpolation and Boltzmann transport (24 atoms, 2 bands, 385 irreducible k-points): 3 s on 4 vCPUs (AMD EPYC).", "Together these used 23 vCPU-minutes."]}}